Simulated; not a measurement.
{"property": "capture of carriers at a defect's level", "host": "bixbyite In₂O₃", "formula": "In2O3", "space_group": "Ia-3", "defect": "Hf on a site of In next to a vacancy of O", "symbol": "Hf_In–v_O", "level": "(+3/+2)", "lies_on": "site 2 of In's 2 kinds (6 O at a mean 2.19 Å in the crystal)", "series": ["Capture at the levels of Hf_In–v_O in bixbyite In₂O₃", "Capture at the (+3/+2) level of Hf_In in bixbyite In₂O₃, alone and with a neighbouring defect", "Capture at the (+3/+2) level of v_O in bixbyite In₂O₃, alone and with a neighbouring defect"], "method": "Every value is calculated by DFT, and not measured, in our plane-wave PAW DFT code. Each is under its method's name: the screened hybrid HSE06; DD-r²SCAN, which is r²SCAN with a share of 1/ε∞ = 0.232 of unscreened exact exchange; the middle-range hybrid HISS; or plain r²SCAN, whose gap is too narrow. The cell has 160 sites, on r²SCAN's lattice, with one mean-value k-point and smooth cutoffs centred on 510 eV (HSE06 and HISS) and 540 eV (DD-r²SCAN and r²SCAN). Each charge's start came from a search of many sites, shapes and spins in r²SCAN and HSE06, on an earlier build. HSE06 relaxed those starts. To find two states that a downhill path joins, one charge's structure is then given the other charge and relaxed. Each method relaxed both states at those spins, and followed each along the line through the minima, with closed shells kept unpolarised. Lower electronic states were searched for at both minima's structures, and not at the other points. The points take a looser SCF tolerance than the default, which moved a test's energy by under 0.2 meV. Where the carrier leaves its orbital on the defect, the difference of the two curves is extended as a straight line. Levels have Kumagai and Oba's correction (Phys. Rev. B 89, 195205), and count from that method's own band edges. The ions beyond the cell are added, as a second vibration that a point charge displaces, to the relaxation energies, Huang–Rhys factors, light, barriers and cross-sections. Cross-sections follow Alkauskas, Yan and Van de Walle (Phys. Rev. B 90, 075202), on each method's anharmonic curves. All take HSE06's electron–phonon coupling with the bands within 26 meV of the edge, uncorrected for the cell's charge, and a point charge's Sommerfeld factor at HSE06's harmonic mean mass. That analysis is by our own code. There is no spin–orbit coupling, dispersion term, vibrational entropy or narrowing of the gap by vibrations.", "lab_check": {"result": "This kind missed most of the marks that were set before it was compared with measurements. Only its levels passed. The figures are HSE06's, mostly for Si, Ge and GaN, and no gate oxide or silicon nitride was checked.", "levels": "Passed in HSE06 and DD-r²SCAN, and missed in the other two. 55 of 57 were found, and missed by 0.13 eV on average (10% of the gap), and by up to 0.67. DD-r²SCAN's missed by 0.13, HISS's by 0.18 and r²SCAN's by 0.28. Differences within a host missed by 0.14 eV, which is 90% of their mean size, though those over 0.2 eV had the right sign in 93% of pairs. The only three in oxides (Ga₂O₃ and ZnO) were all about 0.4 eV too shallow (34 to 71% of their depth). HSE06's gaps of GaN and AlN are 8% too narrow, and the other hybrids' 5 to 16% too wide. Oxides' gaps may be further off.", "relaxation_energies": "Missed. 20 were too large by 0.17 eV on average (53% of the measured mean), as an offset and not a factor, and the other hybrids' were larger still. In GaN about 0.07 eV of that comes from how the measured ones are defined. Changes within a host were good to 28%, and those over 0.1 eV had the right sign in 96% of pairs. Ten phonon energies were 37% too low, largely as they leave out the ions beyond the cell.", "light": "Missed. All 16 energies were too low, by 0.45 eV on average (17%; DD-r²SCAN's missed by 12% and HISS's by 11%) and by up to 1.3 in ZnO, though changes over 0.2 eV within a host all had the right sign. Ten widths in GaN were within 11% on average, but their order was unreliable.", "cross_sections": "Missed badly. 30 of 44 got a value. The 16 that release under three times their relaxation energy were off by a median factor of 10, and by up to 10⁵. The other 14 were off by a median factor of about 6,000, and by up to 10¹⁰ or more, nearly all too low, as were all 7 at attractive centres.", "barriers": "Missed. The cross-sections' own had a value for only 11, which missed by 0.02 eV on average, or as much as their size. Of the 16 classical barriers on the curves, 8 were under 0.1 eV, and the rest were 0.12 to 2.3 eV. So a high barrier or a small cross-section here doesn't show that the real capture is slow."}, "known_error": "A random sample, of 69 levels of 25 defects, was repeated in HSE06 in a cell about twice as large, at one k-point. In gaps over 2 eV the levels moved by 0.3% of the gap on average, the relaxation energies by 1.5% of their mean and the barriers by 5% of theirs. In narrower gaps those were 1.3%, 7% and 27%, the last mostly in a few cases. Cross-sections typically moved under twofold, but at worst by over 10⁵ (in Ge). By the later, fuller set of those repeats, about one in nine distances between the minima, and one in seven Huang–Rhys factors, moved by 10% or more. Searching 26 crossings in all coordinates changed their barriers by about 20% of their mean, and lowered 5 by over 0.1 eV. In a small cell, VASP's HSE06 repeated 172 sums of the two relaxation energies to 0.3% of their mean in the wider gaps, and to 0.5% in the narrower. In one more it ended in another electronic state, and was 55% higher. A barrier that rests on an extended curve is rough. Searching 61 defects again, with three times the random moves, found a lower state at 7 of their 183 stable charges (4%).", "definitions": "Q is the mass-weighted distance along the straight line from the higher charge's minimum (x = 0) to the lower's (x = 1). A charge's relaxation energy is its energy at the other's structure above its own minimum. Its phonon energy is from the cell's curvature along Q about that minimum, and its Huang–Rhys factor counts the phonons in its relaxation. A barrier on the curves is the least classical energy at which the two states meet, with the carrier at its band's edge. Tunnelling or a crossing off the line can make a real activation energy far lower, and a repulsive centre's field adds to it. Marcus's is (released − λ)²/4λ, for the mean relaxation energy λ, where the two are within twofold. A capture is inverted if it releases more than the final charge's relaxation energy. Light's energies are vertical ones, between the level and that band's edge. They're given where they lie in the gap and both charges keep the carrier on the defect, and don't show that it glows. A width is at half height, for a Gaussian. It takes one vibration along the line for all those in the cell, and so is narrower than they would give wherever soft and stiff ones both take part. A cross-section is for direct capture by many phonons alone, into one final structure, and is the coefficient over √(3kT/m), with the density-of-states mass. It leaves out capture through excited or hydrogen-like states, other vibrations, Auger capture and light, so a real one can be far larger. The carrier is taken to be in its band, though many oxides trap holes by themselves. A host's atom between the sites, with an empty site beside it, has sometimes just swung aside by about 1 Å, with its bonds whole. A small v is a vacancy.", "notes_with_values_in_HSE06_unless_they_name_another_method": ["In this host HSE06 traps a hole with no defect, about 0.12 eV from its band's edge. So a defect binds one only by as much as its level is deeper than that."], "band_gap_eV": {"HSE06": 2.6, "DD-r²SCAN": 3.52, "HISS": 3.55, "r²SCAN": 1.67}, "level_above_valence_band_eV": {"HSE06": 2.32, "DD-r²SCAN": 2.83, "HISS": 2.99, "r²SCAN": 1.49}, "distance_between_the_minima_u½Å": {"HSE06": 2.8, "DD-r²SCAN": 3.24, "HISS": 3.33, "r²SCAN": 2.53}, "longest_move_of_an_atom_Å": {"HSE06": 0.17, "DD-r²SCAN": 0.2, "HISS": 0.22, "r²SCAN": 0.14}, "part_of_each_relaxation_energy_from_ions_beyond_the_cell_eV": 0.22, "states": [{"charge": 3, "net_spin_μB": 0, "structure_in_HSE06": "One Hf lies on a 6-fold site of In, with 5 O at 1.94 to 2.15 Å. A 4-fold site of O is empty, 2.40 Å from the Hf.", "relaxation_energy_eV": {"HSE06": 0.68, "DD-r²SCAN": 0.88, "HISS": 0.97, "r²SCAN": 0.55}, "phonon_energy_meV": {"HSE06": 22, "DD-r²SCAN": 23, "HISS": 23, "r²SCAN": 21}, "Huang_Rhys_factor": {"HSE06": 24.0, "DD-r²SCAN": 32.0, "HISS": 35.0, "r²SCAN": 19.0}}, {"charge": 2, "net_spin_μB": 1, "structure_in_HSE06": "One Hf lies on a 6-fold site of In, with 5 O at 1.95 to 2.16 Å. A 4-fold site of O is empty, 2.37 Å from the Hf.", "relaxation_is_a_rough_one_from_an_extended_curve_in": "HSE06, DD-r²SCAN, HISS and r²SCAN", "relaxation_energy_eV": {"HSE06": 0.55, "DD-r²SCAN": 0.78, "HISS": 0.86, "r²SCAN": 0.45}, "phonon_energy_meV": {"HSE06": 15, "DD-r²SCAN": 20, "HISS": 21, "r²SCAN": 13}, "Huang_Rhys_factor": {"HSE06": 25.0, "DD-r²SCAN": 31.0, "HISS": 34.0, "r²SCAN": 21.0}}], "electron_capture": {"reaction": "Hf_In–v_O(+3) + e⁻ → Hf_In–v_O(+2)", "centre": "attractive", "energy_released_eV": {"HSE06": 0.28, "DD-r²SCAN": 0.69, "HISS": 0.55, "r²SCAN": 0.18}, "barrier_rests_on_an_extended_curve_in": "HSE06, DD-r²SCAN, HISS and r²SCAN", "barrier_on_the_curves_eV": {"HSE06": 0.03, "DD-r²SCAN": 0.0, "HISS": 0.03, "r²SCAN": 0.04}, "Marcus's_barrier_eV": {"HSE06": 0.05, "DD-r²SCAN": 0.01, "HISS": 0.04, "r²SCAN": 0.05}, "absorbed_light_that_frees_the_carrier_eV": {"HSE06": 0.96, "DD-r²SCAN": 1.58, "HISS": 1.52, "r²SCAN": 0.73}, "no_cross_section": "No usable electron–phonon coupling was obtained."}, "hole_capture": {"reaction": "Hf_In–v_O(+2) + h⁺ → Hf_In–v_O(+3)", "centre": "repulsive", "energy_released_eV": {"HSE06": 2.32, "DD-r²SCAN": 2.83, "HISS": 2.99, "r²SCAN": 1.49}, "Marcus's_barrier_eV": {"HSE06": 1.19, "DD-r²SCAN": 1.2, "HISS": 1.18, "r²SCAN": 0.49}, "emitted_light_eV": {"HSE06": 1.64, "DD-r²SCAN": 1.94, "HISS": 2.02, "r²SCAN": 0.93}, "its_width_at_0_K_eV": {"HSE06": 0.41, "DD-r²SCAN": 0.43, "HISS": 0.45, "r²SCAN": 0.39}, "doubts_on_the_cross_section": "In HSE06 the capture releases over three times its relaxation energy, where one vibration gives far too little, and other routes usually take over. The coupling along the line is very weak, as it is where symmetry forbids it, so other vibrations, or a band just past the edge, may carry the capture. A point charge overstates the repulsion of so heavy or weakly screened a carrier.", "direct_multiphonon_cross_section_at_300_K_cm²": {"HSE06": "under 1e-24", "DD-r²SCAN": "under 1e-24", "HISS": "under 1e-24", "r²SCAN": "under 1e-24"}, "in_HSE06": {"coupling_eV_per_u½Å": 0.0015, "coupling_taken_at": "Hf_In–v_O(+2)", "Sommerfeld_factor_at_300_K": 2.3e-10}}, "agreement_between_methods": {"the_level_lies": {"in the gap's upper half": "HSE06, DD-r²SCAN, HISS and r²SCAN"}, "the_lower_barrier_on_the_curves_is": {"the electron's": "HSE06, DD-r²SCAN, HISS and r²SCAN"}, "the_electron's_capture_is": {"not inverted": "HSE06, DD-r²SCAN, HISS and r²SCAN"}, "the_hole's_capture_is": {"inverted": "HSE06, DD-r²SCAN, HISS and r²SCAN"}, "range_of_λ_among_the_hybrids_as_percent_of_its_mean": 38}, "atoms_in_HSE06": {"orbital_that_takes_the_carrier": "By Löwdin's projections at x = 0.75 and one k-point, which can make like atoms differ, it has 12% on In1 (mostly p), 9% on In2 (mostly p) and 6% on In3 (mostly p), and 20% on the half of the atoms that is furthest from the defect.", "bonds_and_near_distances_that_change_most_Å_from_+3_to_+2": ["In2–In1 4.227 → 3.983", "In3–In1 4.289 → 4.081", "In4–O2 2.518 → 2.380", "In2–In3 3.718 → 3.579", "In7–O7 2.426 → 2.305", "In6–O2 2.352 → 2.277", "In1–O2 2.139 → 2.209", "O4–In5 2.328 → 2.278", "In1–O8 2.107 → 2.157"], "shortest_distances_between_a_vacancy's_neighbours_Å": ["In–Hf 3.62 → 3.54 (3.36 in the perfect crystal)", "In–Hf 3.68 → 3.57 (3.37 in the perfect crystal)", "In–In 3.72 → 3.58 (3.36 in the perfect crystal)", "In–Hf 3.71 → 3.63 (3.37 in the perfect crystal)", "In–In 4.23 → 3.98 (3.84 in the perfect crystal)", "In–In 4.29 → 4.08 (3.86 in the perfect crystal)"], "columns": "atom | place at x = 0, in Å from the defect's middle | move to x = 1, in Å | moments at x = 0 and 1, in μB | Bader charges likewise", "nearest_atoms": ["Hf1 | 0.67 -0.77 0.62 | -0.03 0.02 0.01 | 0.00 0.07 | 2.68 2.66", "O1 | 2.12 -1.61 1.62 | -0.02 0.01 0.00 | 0.00 0.00 | -1.33 -1.33", "O2 | -0.16 0.69 1.72 | 0.01 -0.05 0.16 | 0.00 0.04 | -1.34 -1.35", "O3 | 1.87 0.35 -0.58 | 0.04 -0.02 0.04 | 0.00 0.02 | -1.35 -1.36", "O4 | -0.18 -1.79 -0.93 | 0.02 -0.04 0.01 | 0.00 0.02 | -1.34 -1.35", "O5 | -0.62 -2.07 1.76 | 0.00 -0.02 0.00 | 0.00 0.00 | -1.35 -1.35", "In1 | -1.73 1.99 1.06 | 0.04 -0.06 -0.11 | 0.00 0.15 | 1.91 1.72", "In2 | -1.70 -0.80 -2.11 | 0.00 0.09 0.08 | 0.00 0.12 | 1.92 1.79", "In3 | 1.10 1.65 -2.15 | -0.08 -0.03 0.06 | 0.00 0.08 | 1.93 1.85", "O6 | -0.27 0.33 -3.20 | -0.01 0.00 -0.06 | 0.00 0.03 | -1.29 -1.30", "O7 | -2.48 2.85 -0.64 | -0.07 0.09 -0.01 | 0.00 0.04 | -1.31 -1.31", "In4 | -1.70 -0.72 3.12 | 0.03 0.03 0.00 | 0.00 0.01 | 1.97 1.97", "In5 | 0.92 -3.55 -1.98 | -0.01 0.01 0.01 | 0.00 0.01 | 1.97 1.97", "In6 | 0.92 2.27 3.10 | -0.01 -0.02 0.00 | 0.00 0.01 | 1.97 1.97", "O8 | -3.11 3.12 2.18 | 0.04 -0.04 -0.04 | 0.00 0.00 | -1.31 -1.31", "In7 | -3.84 4.44 0.58 | 0.01 -0.02 -0.01 | 0.00 0.01 | 1.97 1.97"]}, "curves_in_HSE06": {"columns": "x | Q in u½Å | the cell's energy in eV above its own minimum, of Hf_In–v_O(+3) | of Hf_In–v_O(+2). Brackets mark a point that the curve leaves out, as one charge's electrons are changing their state there or before it, and a dash one that wasn't obtained.", "points": ["-2.45 | -6.86 | 2.600 | (2.747)", "-1.79 | -5.01 | 1.397 | (1.558)", "-1.16 | -3.25 | 0.595 | (0.760)", "-0.55 | -1.55 | 0.137 | (0.287)", "0.00 | 0.00 | 0.000 | (0.089)", "0.25 | 0.70 | 0.028 | (0.053)", "0.50 | 1.40 | 0.114 | (0.030)", "0.75 | 2.10 | 0.258 | 0.010", "1.00 | 2.80 | 0.461 | 0.000", "2.02 | 5.66 | 1.902 | 0.358", "2.29 | 6.40 | 2.435 | 0.609", "2.85 | 7.99 | 3.776 | 1.409", "3.43 | 9.61 | (5.380) | 2.605"]}, "host_crystal": {"primitive_cell_Å": ["5.0785 5.0785 5.0785", "5.0785 -5.0785 -5.0785", "-5.0785 5.0785 -5.0785"], "supercell_matrix": [[-1, 1, 0], [-1, -1, -2], [-1, -2, -1]], "nearest_image_Å": 14.4, "means_over_directions_in_r²SCAN": {"optical_permittivity": 4.31, "static_permittivity": 10.5, "mean_longitudinal_optical_phonon_meV": 70}, "masses_of_one_band_and_valley_in_HSE06": {"electron": {"density_of_states": 0.22, "harmonic_mean": 0.22}, "hole": {"density_of_states": 5.0, "harmonic_mean": 4.4}}}, "notes_on_the_results": {"notes_with_values_in_HSE06_unless_they_name_another_method": ["In the search for starts this pair at +3 and +2 lay above its separated parts at every Fermi level, so there it isn't bound, and would last only while they can't move."]}, "run_times": ["HSE06 relaxation and search for lower electronic states in our DFT code, 3 runs (159 atoms): 23 to 33 s each on one H100.", "HSE06 in our DFT code: both charges' relaxations, the points of both curves, and the searches for lower electronic states (159 atoms): 263 s on one H100.", "HSE06 relaxation of the perfect supercell, and band edges in the primitive cell, in our DFT code (160 atoms): 18 s on one H200.", "HSE06 electron–phonon couplings with the band edges in our DFT code (159 atoms): 172 s on one H100.", "DD-r²SCAN in our DFT code: both charges' relaxations, the points of both curves, and the searches for lower electronic states (159 atoms): 290 s on one H100.", "DD-r²SCAN relaxation of the perfect supercell, and band edges in the primitive cell, in our DFT code (160 atoms): 17 s on one H100.", "HISS in our DFT code: both charges' relaxations, the points of both curves, and the searches for lower electronic states (159 atoms): 260 s on one H100.", "HISS relaxation of the perfect supercell, and band edges in the primitive cell, in our DFT code (160 atoms): 38 s on one H200.", "r²SCAN in our DFT code: both charges' relaxations, the points of both curves, and the searches for lower electronic states (159 atoms): 1,100 s on 32 vCPUs (AMD EPYC 9755).", "r²SCAN relaxation of the perfect supercell, and band edges in the primitive cell, in our DFT code (160 atoms): 28 s on 32 vCPUs (AMD EPYC)."]}